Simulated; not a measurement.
{"formula": "OsGe2", "space_group": "C2/m", "property": "relaxed structure and ground state", "method": {"name": "r²SCANh", "program": "dft", "in_general": "The crystal is relaxed with density functional theory in a plane-wave PAW code, using r²SCANh, a hybrid of r²SCAN with a tenth of exact exchange, with spin. DFT starts from a learned potential's guess (PET-MAD or PET-OMat) where that lies near the starting structure, and from the starting structure too where the guess goes far. A few collinear magnetic orders are tried wherever a moment survives, and the relaxation keeps the starting symmetry unless such an order lowers it. All this is at 0 K, for perfectly ordered crystals, without zero-point energy, spin–orbit coupling, a Hubbard U or long-range dispersion forces. Here r²SCAN relaxes each crystal first and searches its magnetic orders. r²SCANh then relaxes it again on a coarser k-mesh, and its energy is corrected to the usual mesh by the change that r²SCAN shows between the two. That leaves an error of about 2 meV per atom in an insulator, and up to 20 in a metal. Where both functionals give a crystal no moments and a gap of over 0.15 eV, and r²SCAN shows that the coarser mesh displaces its structure, that is corrected in the same way."}, "values": {"volume_Å3_per_atom": 15.53, "density_g_per_cm3": 11.96, "formation_energy_eV_per_atom": -0.106, "band_gap_eV": 0.31, "least_direct_gap_eV": 0.83, "magnetic_order": "none"}, "structure": {"cell": {"a": 8.97, "b": 3.094, "c": 7.697, "beta": 119.23}, "sites": [["Os", "4i", 0.1548, 0, 0.2014], ["Ge", "4i", 0.1436, 0, 0.5316], ["Ge", "4i", 0.3989, 0, 0.1086]], "relaxed_in": "r²SCANh", "starting_structure": "a calculated one from the Materials Project", "before_relaxation": {"space_group": "C2/m", "cell": {"a": 9.001, "b": 3.114, "c": 7.716, "beta": 119.21}, "sites": [["Os", "4i", 0.1547, 0, 0.2014], ["Ge", "4i", 0.1439, 0, 0.532], ["Ge", "4i", 0.3987, 0, 0.1086]]}}, "notes_on_the_results": {"notes": ["Relaxed OsGe₂: space group C2/m, 6 atoms in the primitive cell, 15.53 Å³ per atom, 11.96 g/cm³", "Neighbours: Os has 8 Ge at 2.50 to 2.68 Å and 3 Os (1 at 2.99 and 2 at 3.09 Å). Ge1 has 3 Ge (1 at 2.38 and 2 at 2.68 Å) and 3 Os (2 at 2.50 and 1 at 2.59 Å). Ge2 has 5 Os (2 at 2.56, 1 at 2.61 and 2 at 2.68 Å) and 5 Ge (2 at 2.82, 1 at 3.01 and 2 at 3.09 Å).", "Formation energy: −0.106 eV per atom, from hcp Os (space group P6_3/mmc) and Ge (space group Fd-3m).", "Magnetism: no moments. No lower state with moments came from a search in r²SCAN, or from a start with high spins in r²SCANh.", "r²SCAN had relaxed the crystal to 15.70 Å³ per atom.", "Band gap (r²SCANh): 0.31 eV, indirect, from a point near k = (0, 0.46, 0) to a point near k = (0.9, 0.25, −0.03). The least direct gap is 0.83 eV, at a point near k = (0.36, 0.33, 0.02). Here k is in the reciprocal axes of the conventional cell. On this structure r²SCAN has no gap."]}, "run_times": {"this_calculation": ["r²SCAN single point, 7 runs (6 atoms): from 4 s (135 k-points) to 24 s (1,080 k-points) on 4 vCPUs (AMD EPYC), summing to 92 s.", "r²SCAN relaxation (6 atoms, 450 k-points, 6 steps): 8 s on 16 vCPUs (AMD EPYC).", "r²SCANh single point, 3 runs (6 atoms): from 15 s (135 k-points) to 29 s (135 k-points, spin-polarised) on 16 vCPUs, summing to 63 s.", "r²SCANh single point (6 atoms, 135 k-points, spin-polarised): 1.7 min on 16 vCPUs (AMD EPYC).", "r²SCANh relaxation (6 atoms, 135 k-points, 6 steps): 50 s on 16 vCPUs (AMD EPYC).", "r²SCAN single point with band energies, 2 runs (6 atoms, 525 k-points): 11 s (bands at 637 k-points) and 17 s (bands at 2,243 k-points) on 16 vCPUs.", "r²SCAN single point with band energies, 2 runs (6 atoms, 525 k-points): 6 s (bands at 15 k-points) and 7 s (bands at 23 k-points) on 4 vCPUs (AMD EPYC).", "r²SCANh single point with band energies, 3 runs (6 atoms, 180 k-points): from 15 s (bands at 8 k-points) to 24 s (bands at 16 k-points) on 16 vCPUs, summing to 58 s.", "Together these used 89 vCPU-minutes."]}}